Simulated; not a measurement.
{"formula": "MgPt3O6", "space_group": "Cmmm", "property": "point defect", "of": {"defect": "C on O's site", "site": ["O", "8p", 0.2129, 0.3727, 0]}, "method": {"name": "HSE06 supercell at one k-point, with the atoms held where r²SCAN left them after a search in PBEsol, and corrected for its size", "program": "VASP 6.6.1, with our DFT code for the band gap and the permittivities, and pydefect 0.10.1 for the correction", "known_error": "Only two deep acceptors' levels were checked, which were 0.06 and 0.13 eV deeper than measured."}, "notes": ["Only the nearest neighbours are listed, so longer bonds may be left out."], "caution": "The crystal's structure or ground state is in some doubt; see the notes after the results.", "values": {"host_band_gap_eV": 1.33, "stable_charges": [0], "further_charges_may_be_stable": true, "transition_levels": []}, "structure": {"cell": {"a": 7.094, "b": 9.909, "c": 3.187}, "sites": [["Mg", "2a", 0, 0, 0], ["Pt", "2b", 0.5, 0, 0], ["Pt", "4f", 0.25, 0.25, 0.5], ["O", "4j", 0, 0.1482, 0.5], ["O", "8p", 0.2129, 0.3727, 0]], "relaxed_in": "r²SCAN", "starting_structure": "a calculated one from the Materials Project"}, "ground_state": {"method": "r²SCAN", "program": "our DFT code", "energy_above_hull_meV_per_atom": 0, "magnetic_order": "none"}, "notes_on_the_results": {"notes": ["Charges from 0 to −2 were calculated, in a supercell of 80 atoms whose images lie 9.5 Å apart. There, at one k-point, VASP relaxed seven defect structures with PBEsol, and then, with r²SCAN, the best at each charge that the defect held. A relaxation stops, often at its first step in the second functional, once it is predicted to gain under 4 meV more in the first or 8 meV in the second, and that gain is counted. One that runs out of steps may have up to 50 meV left. The size correction (after Kumagai and Oba) uses a static permittivity of 12.2 to 18.6 by axis. Of two sites it is on the one that is lowest at a charge of −2, by 2.15 eV in PBEsol. Its other charges were started only there, and on another site its levels may differ.", "VASP then ran HSE06 on one of the defect's structures and on the perfect cell, with the atoms held. Those are the states that were stable in r²SCAN or might become so, and the hybrid hasn't tested any other charge. The valence-band top is the perfect cell's highest level, moved by r²SCAN's step from its k-point to the true top, and the gap of 1.3 eV is HSE06's by our DFT code. These values leave out spin–orbit coupling, which narrows the ground state's gap by 0.04 eV.", "The defect is neutral at every Fermi level, with no level found in the gap. No positive state was found to be stable in the gap. No negative state was found to be stable in the gap.", "Counting from the valence-band top, the study from r²SCAN's energies, in the same gap, has no level in the gap.", "At a charge of 0, it has 3 Pt at 1.83 to 1.92 Å, where O had 3 Pt at 1.97 to 2.02 Å and 1 Mg at 2.40 Å, and lies 0.4 Å off the site.", "No run was made at a positive charge, since the search stops where PBEsol shows no level of the defect's own for more holes, so such a state isn't ruled out.", "The remaining notes are on the crystal's structure and ground state.", "In our tests on compounds of Rh, Ir, Pd, Pt or Au with oxygen or a halogen, so narrow a gap in r²SCAN was typically 45 to 65% narrower than HSE06's, which may itself be too wide."]}, "run_times": {"this_property": ["Our DFT code, r²SCAN single point (10 atoms, 105 k-points): 5 s on 4 vCPUs (Intel Xeon).", "Our DFT code, HSE06 single point with band energies (10 atoms, 150 k-points, bands at 5 k-points): 49 s on 16 vCPUs (Intel Xeon).", "Our DFT code, r²SCAN single point with band energies (10 atoms, 150 k-points, bands at 4 k-points): 10 s on 4 vCPUs (Intel Xeon).", "Our DFT code, r²SCAN DFPT Γ-point phonons, permittivity and Born charges with their ground state (10 atoms, 336 k-points, 1,344-point k-mesh for the field's response in a reduced basis): 13 min on 16 vCPUs (Intel Xeon).", "pydefect, finite-size charge corrections, 4 runs: 2 s each on 4 vCPUs (AMD EPYC), summing to 8 s.", "Its runs, timed or not, include those on the perfect crystal, and the semilocal search for the defect's structures."]}}